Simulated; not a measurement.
{"film": "amorphous Ga₂O₃", "defect": "a doubly ionised oxygen vacancy", "series": "Oxygen vacancies in whole cells of amorphous In–Ga–Zn oxides, from film to film", "method": "Plane-wave PAW DFT in our DFT code, at the one k-point (¼, ¼, ¼) and at the film's own fixed lattice. r²SCAN found the structures, with the middle of a smooth cutoff at 330 eV in the searches and then at 540 eV. HSE06, DD-PBE0 and HISS are single points at those structures, at 510 eV. DD-PBE0 has 1/ε∞ = 0.307 of exact exchange, by the film's calculated ε∞, and HISS is a double range-separated hybrid. An even number of electrons was relaxed without spin, and then tested for a lower magnetic state in r²SCAN, but not in the hybrids. \"HSE06, relaxed\" has each structure converged again in HSE06. The search alone was at the k-point (½, ½, ½). A site is named by the metals about its O in the perfect film. A vacancy's site is the O's place that is left over when all O are matched to those by the least movement. The vacancy was relaxed at every O, and again with each near O halfway into it. Further starts came from a learned potential, which relaxed nine hard shakes at every O, and annealed the 16 lowest sites for 16 ps at up to 900 K. The neutral vacancy was relaxed at every O and about the lowest ionised forms, with metals drawn together, but had no anneal of its own, which may raise the level. A neutral form counts only if it keeps its electrons, though one that gives them to the conduction band may lie lower. A minimum or a hop wasn't kept if its atoms that move over 0.5 Å (16 or more, for a neutral form) form a chain across the cell, and so join their own images. A glass can relax for good when it's disturbed. So at low or limiting minima the defect was undone and the film relaxed, and any gain of over 0.05 eV was added back there, and at each minimum that is nearer to that film than to the first. That test can miss a gain, so a low site may still owe some of its depth to one. It can also find a gain that a form hadn't taken, which puts that form too high. A vacancy's O was put back in its own place and in other holes, 24 of them for the lowest sites. A minimum's chain across the cell was counted from the first film. But once the search had ended, up to two refused minima of charge +2 were tested further, if they lay over 0.05 eV under the lowest and had no chain as counted from a film that had relaxed for good. Each was kept if it stayed that low after more tests for a gain, and also after allowing for its change against plain vacancies in a cell four times as large. A gain that those tests found was also added back at any kept minimum that is nearer to its film than to every earlier one. The table's energies are r²SCAN single points at 540 eV on the search's structures. An O's lowest minimum may also be one that the search for hops came upon, and the low sites were searched hardest. The cell's lowest were relaxed again at 540 eV. A linear fit of ours, of the hybrids' energies to interatomic distances, then picked any further minima of charge +2 that a hybrid might put under the lowest, and up to three of those were converged too. One was passed over if it lay in another relaxed film, or if its own or a neighbour's undoing showed a gain in r²SCAN, or by that fit one of over half its depth in a hybrid. No value is the fit's. A formation energy has the Fermi level at the same method's conduction edge, with the atoms at rest, counts O from ½O₂ and H from ½H₂, and has Kumagai and Oba's correction for a charge's images, as the mean over the cell's converged structures at that charge. The level is the Fermi level at which the lowest forms that were found at the two charges tie, wherever they lie in the cell. It's counted from that edge, so one in the gap is negative. Lengths, charges and harmonic wavenumbers are r²SCAN's. In, Ga and Zn count as bonded to O within 2.65, 2.35 and 2.5 Å, and to H within 2.45, 2.2 and 2.25. A bond to O is broken or made if it passes that by 0.15 Å on both sides.", "film's_making": "The film is modelled by 8 cubic, periodic and stoichiometric cells of 180 atoms, with no surface and no hydrogen of their own. A learned potential cooled each from a melt, at 10 K/ps from 1,900 to 700 K, at no pressure. r²SCAN relaxed the cells to zero pressure, though a cube keeps a shear stress of about 1 GPa, and aged them: it put a vacancy (neutral, and +2) or a proton at each O, or a hydride beside each metal atom, relaxed, undid that and relaxed again, and kept any form that was over 0.04 eV lower with no O–O or metal–metal bond. A wider search can still find lower ones. A sputtered or ALD film isn't made so, and its structure may differ.", "known_errors": "In six cells of different compositions, r²SCAN's search for the ionised vacancy went on with more starts at every O, about 65% more hops and a longer anneal at 1,000 K, which lowered the lowest site in two, by 0.05 and 0.15 eV (2 and 10% of the long-range barrier). None of those cells was of lowered density. A minimum that is nearer to several relaxed films than to the first takes the greatest of their gains, which may be too much. At the search's own sites every method takes r²SCAN's gain, which the lowest has in about a third of the cells. Some of a site's depth in a hybrid may be a gain of the film's that r²SCAN lacks. The remaining tests were of defects at single sites in such films. Forms in five compositions were relaxed again in cells eight times as large, in r²SCAN at the lower cutoff and with no new search. Some bare vacancies then gave their electrons to the band, and fell by 0.4 to 1.5 eV (30% of r²SCAN's gap or more), so the small cell can hold forms that a film wouldn't. They were all three neutral ones whose filled level lay within 0.3 eV of the conduction edge, three of 13 from there to 0.7, and seven of nine at +1 within 0.6, but none of 13 deeper forms. With electrons kept at the defect, 39 levels moved by 0.05 eV (root mean square; 4% of that gap), and 81 formation energies by 0.06, but 20 others, in which more than five atoms move over 0.5 Å, by 0.18 (15%). At the same structures, 16 r²SCAN levels differed in VASP by 0.04 eV, and 40 formation energies by 0.07 (root mean squares; 3 and 5% of the gap). From each method's conduction edge, 29 levels lay on average 0.57 eV higher in r²SCAN than in the RPA with G₀W₀'s edge, and 0.40 higher in HSE06 (19 and 14% of G₀W₀'s gap). DD-PBE0's and HISS's differed from the RPA's by 2 and 5% of it (root mean squares), though their gaps are 17% wider.", "lab_check": "We found no measured thermodynamic level or formation energy of this defect in an amorphous film, so those and their trends with composition are unchecked. In crystalline ZnO, each method makes the vacancy deep, with no stable +1 charge, as is observed. Its filled level's depth there was 32% (1.0 eV) less than its absorption peak's energy in HSE06, which misses our bar of 0.8 eV, and 9 to 11% less in DD-PBE0 and HISS. With no bar set, 53 neutral vacancies' filled levels in amorphous InGaZnO₄ were compared with the mean optical depths of states in two sorts of transistor, which were put down to vacancies only by comparison with DFT. On average HSE06's were 17 and 31% too shallow, DD-PBE0's 36 and 13% too deep, and HISS's within 15%. HSE06's gap of amorphous InGaZnO₄ is 21% under measured ones, and DD-PBE0's and HISS's are 8 to 9% over.", "cell": {"name": "cell 3", "atoms": "Ga72 O108", "side_Å": 12.74, "film's_density_g/cm³": 5.26, "defects_per_cm³": "5e+20"}, "table_in_r²SCAN": {"columns": "the O that was taken out and its metals; after a plain relaxation, the O whose place is vacant, the furthest move of an atom in Å and the energy; and the energy of the lowest minimum that was found with the first O's place vacant. Energies are in eV, over the table's lowest.", "rows": ["72 Ga4 72 1.2 2.13 1.22", "73 Ga3 73 1.3 1.20 1.10", "74 Ga3 74 0.9 1.27 0.78", "75 Ga3 75 0.8 2.56 1.89", "76 Ga3 166 1.6 1.30 2.59", "77 Ga3 77 1.3 2.87 2.87", "78 Ga3 78 0.7 2.36 2.20", "79 Ga4 79 1.1 0.34 0.16", "80 Ga3 80 1.2 1.96 1.96", "81 Ga3 81 1.1 2.66 2.66", "82 Ga3 82 0.5 1.95 1.73", "83 Ga3 83 0.7 1.36 1.36", "84 Ga3 84 0.7 0.33 0.33", "85 Ga4 85 0.5 1.75 1.75", "86 Ga3 119 2.2 0.82 2.30", "87 Ga4 87 1.0 0.98 0.95", "88 Ga3 93 1.7 1.47 2.72", "89 Ga3 84 2.5 0.33 1.31", "90 Ga4 90 1.1 1.54 0.90", "91 Ga3 91 1.2 3.11 2.39", "92 Ga3 92 0.8 1.13 1.10", "93 Ga3 93 1.6 1.47 1.47", "94 Ga3 94 1.2 2.67 2.67", "95 Ga3 95 1.1 2.38 2.38", "96 Ga3 96 1.0 0.66 0.66", "97 Ga3 97 1.1 2.30 2.13", "98 Ga3 98 1.3 1.79 1.79", "99 Ga3 99 0.9 2.79 2.79", "100 Ga3 100 0.9 1.56 1.40", "101 Ga3 101 0.8 1.44 0.85", "102 Ga3 102 0.6 3.08 2.96", "103 Ga3 103 0.6 1.77 1.72", "104 Ga3 104 0.8 1.96 1.88", "105 Ga3 105 0.8 1.22 1.02", "106 Ga3 106 0.9 2.10 1.81", "107 Ga3 107 0.9 1.11 0.64", "108 Ga3 108 0.8 2.07 1.70", "109 Ga3 109 0.8 1.15 0.82", "110 Ga3 110 1.4 1.66 1.66", "111 Ga3 111 1.0 1.72 1.50", "112 Ga4 112 0.6 2.08 2.08", "113 Ga3 113 0.9 0.93 0.88", "114 Ga3 114 0.6 2.54 2.35", "115 Ga3 115 1.0 1.50 1.01", "116 Ga3 166 2.5 1.19 none", "117 Ga3 117 0.7 3.62 3.62", "118 Ga3 118 1.0 2.52 0.89", "119 Ga3 119 0.5 0.82 0.58", "120 Ga4 120 0.6 2.21 1.77", "121 Ga3 121 1.5 1.44 1.41", "122 Ga3 108 1.6 1.91 2.13", "123 Ga3 123 1.0 2.55 2.25", "124 Ga3 101 1.4 1.39 none", "125 Ga3 125 1.1 1.66 1.36", "126 Ga3 126 0.7 4.32 4.32", "127 Ga4 139 1.7 1.62 1.73", "128 Ga3 128 1.2 1.81 1.28", "129 Ga3 129 0.7 3.11 2.43", "130 Ga3 84 2.3 0.33 1.51", "131 Ga3 131 1.2 1.11 1.04", "132 Ga3 168 2.2 0.20 1.32", "133 Ga3 133 0.8 1.57 1.57", "134 Ga3 134 0.5 1.14 0.75", "135 Ga3 135 0.9 1.60 1.41", "136 Ga3 136 0.9 1.71 1.71", "137 Ga3 166 1.8 1.00 none", "138 Ga3 138 0.8 1.46 0.49", "139 Ga3 139 1.0 1.03 0.96", "140 Ga3 140 1.1 1.13 1.13", "141 Ga3 141 1.3 1.93 1.25", "142 Ga3 142 1.5 2.68 2.68", "143 Ga3 143 0.8 1.15 1.15", "144 Ga3 115 2.1 1.16 2.20", "145 Ga3 145 1.9 2.43 1.70", "146 Ga3 146 1.6 2.55 2.55", "147 Ga3 79 2.6 0.16 2.00", "148 Ga3 82 1.9 1.73 none", "149 Ga3 149 1.1 2.13 2.08", "150 Ga3 150 0.7 3.92 3.07", "151 Ga3 151 0.8 1.20 0.82", "152 Ga4 134 2.0 1.55 none", "153 Ga3 153 1.2 1.70 1.70", "154 Ga4 154 0.6 1.56 1.32", "155 Ga3 155 0.8 2.78 2.77", "156 Ga3 156 1.4 0.84 0.48", "157 Ga3 157 0.9 1.13 1.08", "158 Ga4 158 0.7 1.93 1.93", "159 Ga3 159 0.9 1.52 1.52", "160 Ga2 160 1.1 2.10 0.76", "161 Ga3 161 0.8 2.64 2.64", "162 Ga3 162 1.2 1.62 1.62", "163 Ga3 101 2.6 1.28 1.03", "164 Ga3 164 0.9 1.28 1.28", "166 Ga3 166 0.8 1.00 0.50", "167 Ga3 167 1.0 2.94 2.94", "168 Ga3 168 1.2 0.43 0.00", "169 Ga3 169 1.0 1.35 1.24", "170 Ga3 119 2.9 0.82 1.98", "171 Ga3 171 1.1 0.81 0.29", "172 Ga3 172 1.0 2.32 2.22", "173 Ga3 173 1.3 3.08 3.08", "174 Ga3 174 1.2 2.15 1.93", "175 Ga3 175 0.5 2.46 2.42", "176 Ga3 176 1.3 2.22 1.50", "177 Ga3 177 0.9 1.51 1.51", "178 Ga3 178 1.2 2.24 2.24", "179 Ga3 119 2.2 1.21 0.82"], "after_a_plain_relaxation": {"mean_eV": 1.73, "standard_deviation_eV": 0.79, "mean_by_metals_eV": {"Ga4": "1.61 at 11 sites", "Ga3": "1.74 at 95 sites"}}}, "O_whose_plain_relaxation_failed_or_spanned_the_cell": {"Ga3": 1}, "cell's_gap_eV": {"r²SCAN": 2.41, "HSE06": 3.58, "DD-PBE0": 4.88, "HISS": 4.64, "HSE06, relaxed": 3.61}, "lowest_at_charge_+2": [{"site": "O 168 (Ga3)", "its_metals_in_the_perfect_film_(and_how_many_O_each_has)": "Ga at 1.83 Å (4 O), Ga at 1.87 Å (5 O), Ga at 2.19 Å (5 O)", "film's_change": {"furthest_move": "O by 1.70 Å", "move_over_0.5_Å": "6 O and 2 Ga", "bonds_broken": "2 Ga–O", "bonds_made": "4 Ga–O"}, "atoms_within_3.5_Å_xyz": "O -0.76 -0.18 1.36; O 1.43 -0.42 -1.03; Ga -0.13 -0.84 -1.85; Ga 0.64 -1.58 1.46; Ga -2.24 -0.16 0.34; O -1.82 -1.04 -1.18; O -0.52 0.77 -2.79; O 1.40 -0.20 2.62; Ga -0.22 0.72 2.88; O -0.40 -2.93 0.56; Ga 2.71 0.85 -1.31; O -3.12 1.46 0.12", "formation_energy_eV": {"r²SCAN": 3.29, "HSE06": 3.51, "DD-PBE0": 4.59, "HISS": 4.41}}, {"site": "O 168 (Ga3)", "its_metals_in_the_perfect_film_(and_how_many_O_each_has)": "Ga at 1.83 Å (4 O), Ga at 1.87 Å (5 O), Ga at 2.19 Å (5 O)", "film's_change": {"furthest_move": "O by 1.65 Å", "move_over_0.5_Å": "6 O", "bonds_broken": "2 Ga–O", "bonds_made": "4 Ga–O"}, "atoms_within_3.5_Å_xyz": "O -0.80 -0.15 1.31; O 1.28 -0.42 -0.77; Ga 0.79 -1.35 1.07; Ga -0.19 -0.89 -1.85; Ga -2.29 -0.14 0.31; O -1.88 -1.04 -1.20; O 1.42 -0.16 2.50; O -0.32 -2.82 0.51; O -0.49 0.74 -2.79; Ga -0.24 0.69 2.86; Ga 2.65 0.81 -1.24; O -3.17 1.48 0.08", "notes": ["Converging it again in HSE06 moved an atom by 0.6 Å, to the same structure as another site, so the two count once in relaxed HSE06."]}], "lowest_at_charge_0,_from_228_starts": [{"site": "O 92 (Ga3)", "trapped_electrons": {"of_the_highest_filled_level": "Ga with 4 O has 25% (and gains 0.74 e), Ga with 4 O has 16% (and gains 0.48 e)", "closest_of_those_metals": "Ga–Ga at 2.54 Å, against 3.43 in the perfect film"}, "film's_change": {"furthest_move": "O by 0.64 Å", "move_over_0.5_Å": "2 O", "bonds_broken": "1 Ga–O"}, "atoms_within_3.5_Å_xyz": "Ga 1.04 -0.54 0.72; Ga -0.12 1.30 -0.59; O -1.82 0.06 -0.90; Ga -1.01 -1.47 -1.46; O -0.21 -2.33 -0.01; O 0.21 -1.08 2.38; O 1.25 1.28 -1.96; O 2.24 -1.70 -0.24; O 0.02 2.92 0.54; O -1.27 1.27 2.46; Ga -1.19 -2.37 1.68; O 0.03 -1.11 -2.94; O 2.73 -0.13 1.70; O -1.32 2.63 -1.58", "formation_energy_eV": {"r²SCAN": 3.08, "HSE06": 2.92, "DD-PBE0": 3.05, "HISS": 3.33, "HSE06, relaxed": 2.92}}, {"site": "O 160 (Ga2)", "trapped_electrons": {"in_a_bond_whose_level_is_mixed_with_r²SCAN's_highest_valence_state,_or_lies_under_it": "Ga with 3 O (and gains 0.67 e), Ga with 3 O (and gains 0.56 e)", "closest_of_those_metals": "Ga–Ga at 2.57 Å, against 3.38 in the perfect film"}, "film's_change": {"furthest_move": "Ga by 0.42 Å"}, "atoms_within_3.5_Å_xyz": "Ga 0.43 0.85 -0.98; Ga -0.01 -1.44 0.11; O -0.93 -1.44 1.81; O 0.26 2.57 -0.01; O -2.09 1.17 1.03; Ga -0.55 2.08 1.63; O 0.57 0.96 2.62; O -0.64 1.50 -2.34; O 1.70 -2.33 -0.01; O 2.15 1.26 -1.76; O -1.04 -2.93 -0.50; Ga -2.26 -0.22 2.30; O 3.15 0.47 0.77; O 0.47 -2.17 -2.53; Ga -2.40 0.93 -2.37", "formation_energy_eV": {"r²SCAN": 3.22, "HSE06": 3.06, "DD-PBE0": 3.18, "HISS": 3.48, "HSE06, relaxed": 3.06}}], "level_(+2/0)_from_the_conduction_edge_eV": {"r²SCAN": -0.1, "HSE06": -0.29, "DD-PBE0": -0.77, "HISS": -0.54, "HSE06, relaxed": -0.32}, "methods_agree_on_its_sign": true, "notes": ["The defect was undone at 51 minima of charge +2, and the film gained under 0.05 eV at each."], "run_times": ["rough r²SCAN relaxations of a search, in our DFT code, 140 runs (179 atoms): 149 to 1,839 s each on 4 vCPUs (AMD EPYC, Intel Xeon).", "relaxations with a learned potential, and not DFT, 2 runs (179 atoms): 113 to 129 s each on one shared H100.", "anneals by molecular dynamics, and relaxations with a learned potential, and not DFT, 2 runs (179 atoms): 332 to 342 s each on one shared H100.", "r²SCAN single points at the search's sites, with the search for lower states, in our DFT code, 8 runs (179 atoms): 13 to 89 s each on one H100.", "r²SCAN relaxation and single point, in our DFT code, 10 runs (179 to 180 atoms): 165 to 252 s each on 8 vCPUs (AMD EPYC, Intel Xeon).", "single points in HSE06, DD-PBE0, HISS, with the search for lower states, in our DFT code, 20 runs (179 atoms): 38 to 65 s each on one H100.", "HSE06 relaxation and single point, in our DFT code, 9 runs (179 atoms): 20 to 31 s each on one H100.", "single points in HSE06, DD-PBE0, HISS, with the search for lower states, in our DFT code (180 atoms): 44 s on one H200.", "HSE06 relaxation and single point, in our DFT code (180 atoms): 22 s on one H200.", "rough r²SCAN relaxations of a search, in our DFT code (180 atoms): 42 s on 8 vCPUs (AMD EPYC).", "single points in r²SCAN, HSE06, DD-PBE0, HISS, with the search for lower states, in our DFT code (180 atoms): 117 s on one H200.", "single points in HSE06, with the search for lower states, in our DFT code (180 atoms): 40 s on one H200.", "the whole cell's rough r²SCAN force constants, by finite differences, in our DFT code, 18 runs (179 atoms): 120 to 198 s each on one H100.", "r²SCAN saddle search and single point, in our DFT code, 11 runs (179 atoms): 200 to 302 s each on 8 vCPUs (AMD EPYC, Intel Xeon).", "HSE06 saddle search and single point, in our DFT code, 11 runs (179 atoms): 25 to 42 s each on one H100.", "the molecule O₂ in each method, in our DFT code (2 atoms): 46 s on one H200."]}